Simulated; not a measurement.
{"material": "amorphous Hf₀.₇Si₀.₃O₂ on Ge", "family": "amorphous insulators on silicon, germanium and other cubic channels", "design": {"channel": "Ge", "host": "Hf", "guest": "Si", "share": 0.3, "nitrogen": 0}, "what": "one periodic stack of amorphous Hf₀.₇Si₀.₃O₂ and Ge(001), with two interfaces", "formula": "Hf30Ge88O102Si13", "method": "A stack is periodic, with two abrupt interfaces on Ge(001), and has no native oxide, interlayer, hydrogen or fixed charge. The insulator has just enough extra anions to take the electrons of the faces' cut bonds. The insulator was melted and quenched between the faces by the learned potential PET-MAD, with every mass set to 25 u, under restraints that keep the channel whole, its back bonds free of anions, the anions apart and the film unpolarised. Then r²SCAN relaxed it for up to about eight steps at one k-point, with the channel's inner planes held, and lined up the two sides by the potentials at their atoms. The insulator's edges are medians over 6 cells of the glass alone, which PET-MAD quenched and r²SCAN relaxed. They are from PBE0 with 1/ε∞ of exact exchange, in one snapshot of PET-MAD's zero-point and 300 K vibrations. The channel's edges are HSE06's at r²SCAN's lattice, with the valence edge raised as spin–orbit coupling raises r²SCAN's. The code is our DFT code, but for the channel's lattice and spin–orbit shift and the glass's ε∞, which are VASP's.", "check_against_measurements": {"summary": "This method failed its check, against internal photoemission from one group on 12 channels and photoemission from seven groups on silicon. Between channels, a change in the insulator's conduction edge over the channel's valence edge was 0.68 eV off (root mean square), where 0.5 was allowed and predicting no change gives 0.70. A change of insulator was 0.69 eV off for electrons, against 0.64, and 0.87 for holes, against 0.92. Without silica, both were about twice as far off as predicting no change. Against internal photoemission, the conduction edges of insulators other than silica lay 0.5 eV too low on silicon, on average, and 0.5 eV too high on germanium. Barriers for holes were 0.7 eV too high on average, and Al₂O₃'s and HfO₂'s on silicon 0.9 to 2.3 eV too high. Nine of the alloy channels weren't compared, SiGe among them. The channel's gap, which the barrier for electrons subtracts, is unchecked, as are the density, the permittivity and the bonds.", "properties": {}}, "caveats": ["The potential feels no long-range field, and it sets where the ions near the interface end up, and so the interface's dipole. Melting eight pairs again in r²SCAN moved their mean barriers by up to 0.7 eV, and the standard errors leave that out.", "A stack has a gap if r²SCAN gives it over 0.3 eV at its one k-point. The others are averaged in, and the mean is unsound if they are the majority.", "By our own rule, a cell is partly crystallised if its cations' strongest Bragg peak is over half a perfect crystal's. Glassy ones have 0.15 to 0.4 of it, and some lie between.", "The hybrid's gaps of these glasses can miss those of real films by about 2 eV either way. Silica's is 9.9 eV against a measured 8.9 (Afanas'ev and Stesmans, 2000)."], "against_photoemission": "This very pair wasn't compared. In the check's HfO₂ on Ge, the insulator's conduction edge over the channel's valence edge is 0.52 eV above one group's measured value, and the barrier for holes is within 0.1 eV of what follows from that group's gap of the insulator. This design may miss by another amount.", "this_stack": {"electron_barrier_ev": 3.087, "hole_barrier_ev": 3.196, "r2scan_gap_at_one_k_point_ev": 0.736}, "mean_of_all_stacks": {"electron_barrier_ev": 3.202, "hole_barrier_ev": 3.081, "percent_with_a_gap": 80.0}, "partly_crystallised": false, "strongest_bragg_peak_of_the_cations": 0.278, "mean_atom_of_the_channel_faces": {"bonds_to_insulator_anions": 2.0, "bonds_to_insulator_cations": 0.0, "bonds_along_the_face": 0.0, "share_with_under_four_bonds": 0.0}, "largest_force_left_ev_angstrom": 0.11, "quench_ps": 13.8, "structure_from_learned_potential": {"lattice_angstrom": [[11.361, 0.0, 0.0], [0.0, 11.361, 0.0], [0.0, 0.0, 32.797]], "sites_fractional": [["Ge", 0.9842, 0.9724, 0.4353], ["Ge", 0.285, 0.2703, 0.4323], ["Ge", 0.9951, 0.499, 0.4341], ["Ge", 0.2808, 0.7667, 0.4364], ["Ge", 0.472, 0.9971, 0.4355], ["Ge", 0.794, 0.2728, 0.4463], ["Ge", 0.4787, 0.4847, 0.4298], ["Ge", 0.7688, 0.7712, 0.4331], ["Ge", 0.1311, 0.3772, 0.3928], ["Ge", 0.3808, 0.1311, 0.3862], ["Ge", 0.1255, 0.864, 0.3927], ["Ge", 0.3768, 0.6285, 0.3878], ["Ge", 0.6374, 0.3704, 0.3966], ["Ge", 0.8829, 0.1282, 0.3953], ["Ge", 0.6202, 0.8813, 0.394], ["Ge", 0.8736, 0.6265, 0.3898], ["Ge", 0.0034, 0.2521, 0.3492], ["Ge", 0.2469, 0.9988, 0.3483], ["Ge", 0.0015, 0.7478, 0.3469], ["Ge", 0.2481, 0.5028, 0.347], ["Ge", 0.511, 0.255, 0.3472], ["Ge", 0.7499, 0.0062, 0.3502], ["Ge", 0.5044, 0.7543, 0.3471], ["Ge", 0.7482, 0.4985, 0.3485], ["Ge", 0.125, 0.125, 0.3031], ["Ge", 0.375, 0.375, 0.3031], ["Ge", 0.125, 0.625, 0.3031], ["Ge", 0.375, 0.875, 0.3031], ["Ge", 0.625, 0.125, 0.3031], ["Ge", 0.875, 0.375, 0.3031], ["Ge", 0.625, 0.625, 0.3031], ["Ge", 0.875, 0.875, 0.3031], ["Ge", 0.0, 0.0, 0.2598], ["Ge", 0.25, 0.25, 0.2598], ["Ge", 0.0, 0.5, 0.2598], ["Ge", 0.25, 0.75, 0.2598], ["Ge", 0.5, 0.0, 0.2598], ["Ge", 0.75, 0.25, 0.2598], ["Ge", 0.5, 0.5, 0.2598], ["Ge", 0.75, 0.75, 0.2598], ["Ge", 0.125, 0.375, 0.2165], ["Ge", 0.375, 0.125, 0.2165], ["Ge", 0.125, 0.875, 0.2165], ["Ge", 0.375, 0.625, 0.2165], ["Ge", 0.625, 0.375, 0.2165], ["Ge", 0.875, 0.125, 0.2165], ["Ge", 0.625, 0.875, 0.2165], ["Ge", 0.875, 0.625, 0.2165], ["Ge", 0.0, 0.25, 0.1732], ["Ge", 0.25, 0.0, 0.1732], ["Ge", 0.0, 0.75, 0.1732], ["Ge", 0.25, 0.5, 0.1732], ["Ge", 0.5, 0.25, 0.1732], ["Ge", 0.75, 0.0, 0.1732], ["Ge", 0.5, 0.75, 0.1732], ["Ge", 0.75, 0.5, 0.1732], ["Ge", 0.125, 0.125, 0.1299], ["Ge", 0.375, 0.375, 0.1299], ["Ge", 0.125, 0.625, 0.1299], ["Ge", 0.375, 0.875, 0.1299], ["Ge", 0.625, 0.125, 0.1299], ["Ge", 0.875, 0.375, 0.1299], ["Ge", 0.625, 0.625, 0.1299], ["Ge", 0.875, 0.875, 0.1299], ["Ge", 0.0059, 0.9945, 0.0828], ["Ge", 0.2572, 0.2426, 0.0851], ["Ge", 0.0044, 0.4989, 0.0891], ["Ge", 0.2443, 0.7573, 0.0866], ["Ge", 0.5018, 0.0001, 0.0868], ["Ge", 0.7562, 0.2452, 0.0858], ["Ge", 0.5006, 0.4976, 0.0885], ["Ge", 0.7545, 0.7509, 0.0856], ["Ge", 0.129, 0.3732, 0.0478], ["Ge", 0.3897, 0.1242, 0.039], ["Ge", 0.1345, 0.8771, 0.0347], ["Ge", 0.372, 0.6249, 0.0507], ["Ge", 0.6297, 0.3788, 0.0465], ["Ge", 0.8857, 0.1225, 0.0399], ["Ge", 0.6309, 0.8813, 0.0441], ["Ge", 0.8949, 0.6324, 0.0456], ["Ge", 0.9874, 0.2843, 0.002], ["Ge", 0.2936, 0.9835, 0.9908], ["Ge", 0.0421, 0.7108, 0.9944], ["Ge", 0.2556, 0.4968, 0.0077], ["Ge", 0.5444, 0.2344, 0.9993], ["Ge", 0.7449, 0.0098, 0.9981], ["Ge", 0.4872, 0.7563, 0.0096], ["Ge", 0.7734, 0.4962, 0.0095], ["O", 0.7103, 0.468, 0.4966], ["Si", 0.0889, 0.2365, 0.5664], ["Hf", 0.1507, 0.5279, 0.785], ["O", 0.1372, 0.7031, 0.7093], ["Hf", 0.5086, 0.5118, 0.5793], ["O", 0.7297, 0.9374, 0.7621], ["O", 0.4752, 0.3947, 0.6289], ["O", 0.8065, 0.0838, 0.8168], ["O", 0.3481, 0.7307, 0.7279], ["O", 0.233, 0.9049, 0.5338], ["O", 0.4305, 0.5512, 0.6883], ["O", 0.2094, 0.4308, 0.6566], ["O", 0.9333, 0.9229, 0.865], ["O", 0.9479, 0.297, 0.8302], ["Hf", 0.977, 0.3404, 0.8975], ["O", 0.6428, 0.6813, 0.6961], ["O", 0.7543, 0.5689, 0.9638], ["O", 0.0105, 0.5342, 0.6112], ["Si", 0.0248, 0.0495, 0.6318], ["O", 0.9076, 0.3856, 0.4618], ["O", 0.1446, 0.6281, 0.546], ["O", 0.9682, 0.2486, 0.7518], ["Hf", 0.4835, 0.2271, 0.5908], ["O", 0.7402, 0.7272, 0.891], ["O", 0.5226, 0.5782, 0.47], ["O", 0.4768, 0.0569, 0.4845], ["O", 0.0381, 0.309, 0.9531], ["O", 0.991, 0.47, 0.7792], ["Hf", 0.0108, 0.8066, 0.8282], ["O", 0.6707, 0.8658, 0.6245], ["Hf", 0.1774, 0.515, 0.5961], ["O", 0.7989, 0.4805, 0.5831], ["O", 0.7781, 0.3669, 0.7798], ["O", 0.5017, 0.1319, 0.8959], ["O", 0.9448, 0.9974, 0.7386], ["O", 0.1597, 0.8878, 0.8355], ["O", 0.7454, 0.0756, 0.8995], ["Hf", 0.0419, 0.9544, 0.5383], ["Si", 0.2167, 0.7805, 0.74], ["Hf", 0.0679, 0.1148, 0.735], ["O", 0.7953, 0.3495, 0.9068], ["Hf", 0.3329, 0.3109, 0.7538], ["O", 0.2027, 0.9214, 0.7469], ["Si", 0.036, 0.651, 0.5132], ["O", 0.5487, 0.5228, 0.7663], ["O", 0.639, 0.1484, 0.5823], ["Si", 0.855, 0.888, 0.7437], ["O", 0.3866, 0.1332, 0.5557], ["O", 0.8927, 0.0133, 0.644], ["O", 0.52, 0.3596, 0.554], ["O", 0.1856, 0.3309, 0.5851], ["O", 0.143, 0.4289, 0.8835], ["Hf", 0.2673, 0.9987, 0.8014], ["Hf", 0.8501, 0.4138, 0.5297], ["Si", 0.6445, 0.5918, 0.4949], ["O", 0.2373, 0.7571, 0.8991], ["O", 0.8156, 0.5742, 0.6558], ["O", 0.0695, 0.6027, 0.4667], ["O", 0.1784, 0.7118, 0.7843], ["O", 0.011, 0.7891, 0.5181], ["O", 0.1461, 0.5872, 0.9793], ["Hf", 0.2807, 0.7425, 0.8389], ["Hf", 0.8303, 0.8501, 0.6418], ["O", 0.3655, 0.3536, 0.875], ["O", 0.8625, 0.7194, 0.6005], ["O", 0.3792, 0.3831, 0.4521], ["Si", 0.256, 0.4178, 0.8526], ["Hf", 0.4343, 0.4359, 0.9258], ["O", 0.3337, 0.064, 0.8581], ["O", 0.3577, 0.4079, 0.982], ["O", 0.0176, 0.7313, 0.9422], ["O", 0.6522, 0.1281, 0.9779], ["Si", 0.918, 0.3467, 0.7833], ["O", 0.6152, 0.287, 0.8527], ["O", 0.0018, 0.1653, 0.8901], ["O", 0.2476, 0.1878, 0.4744], ["O", 0.3533, 0.1935, 0.6358], ["O", 0.3475, 0.1495, 0.7837], ["O", 0.2166, 0.3624, 0.8086], ["O", 0.5209, 0.6824, 0.9644], ["Si", 0.8748, 0.5766, 0.6098], ["Si", 0.3987, 0.032, 0.9019], ["O", 0.9457, 0.524, 0.9051], ["O", 0.8841, 0.0288, 0.5506], ["O", 0.0708, 0.9504, 0.6011], ["Hf", 0.2968, 0.7389, 0.543], ["O", 0.4702, 0.3296, 0.7962], ["O", 0.1413, 0.1215, 0.5441], ["O", 0.7648, 0.222, 0.497], ["Si", 0.6975, 0.9985, 0.8053], ["O", 0.2084, 0.2333, 0.7171], ["O", 0.4553, 0.7022, 0.8643], ["O", 0.2488, 0.478, 0.7404], ["O", 0.3193, 0.5697, 0.9229], ["O", 0.6877, 0.8955, 0.8422], ["Hf", 0.7255, 0.077, 0.5373], ["O", 0.5756, 0.0706, 0.807], ["O", 0.9804, 0.3031, 0.5458], ["O", 0.2989, 0.7067, 0.4852], ["O", 0.5851, 0.7511, 0.7836], ["O", 0.0499, 0.1861, 0.6132], ["Hf", 0.1147, 0.61, 0.9105], ["O", 0.9322, 0.5625, 0.5253], ["Hf", 0.3058, 0.0625, 0.5116], ["O", 0.6585, 0.9176, 0.5362], ["O", 0.7224, 0.7014, 0.4784], ["O", 0.9128, 0.8034, 0.7794], ["Hf", 0.9658, 0.1148, 0.8362], ["O", 0.4442, 0.3275, 0.708], ["Si", 0.6751, 0.5817, 0.6627], ["O", 0.2748, 0.554, 0.8346], ["Hf", 0.7864, 0.9073, 0.8981], ["O", 0.1014, 0.085, 0.6733], ["Hf", 0.6125, 0.793, 0.5734], ["O", 0.5426, 0.2997, 0.9499], ["O", 0.6338, 0.4537, 0.6812], ["Hf", 0.7571, 0.5447, 0.9051], ["O", 0.3697, 0.8429, 0.9826], ["O", 0.3449, 0.9082, 0.4477], ["Hf", 0.6302, 0.4181, 0.8046], ["Hf", 0.5194, 0.6665, 0.7366], ["O", 0.6068, 0.6292, 0.5416], ["O", 0.0719, 0.6607, 0.8521], ["Hf", 0.4705, 0.1842, 0.8325], ["O", 0.3688, 0.8591, 0.8081], ["Hf", 0.2549, 0.5877, 0.6839], ["O", 0.6032, 0.614, 0.6207], ["O", 0.8396, 0.8231, 0.7008], ["O", 0.4435, 0.7955, 0.5693], ["O", 0.3116, 0.052, 0.9418], ["O", 0.6871, 0.5553, 0.8398], ["O", 0.5827, 0.5026, 0.9097], ["Hf", 0.2054, 0.2486, 0.6518], ["O", 0.7942, 0.9155, 0.9595], ["O", 0.0511, 0.0155, 0.48], ["Hf", 0.4043, 0.7383, 0.9225], ["O", 0.3485, 0.5623, 0.5674], ["O", 0.8603, 0.8853, 0.452], ["O", 0.2366, 0.6488, 0.6296], ["O", 0.1034, 0.0899, 0.7973], ["Si", 0.4944, 0.4246, 0.677], ["Hf", 0.6168, 0.7225, 0.8401], ["O", 0.853, 0.3635, 0.0021], ["O", 0.4549, 0.9034, 0.906], ["Hf", 0.6639, 0.2234, 0.9075]]}, "structure_after_r2scan": {"lattice_angstrom": [[11.361, 0.0, 0.0], [0.0, 11.361, 0.0], [0.0, 0.0, 32.797]], "sites_fractional": [["Ge", 0.9817, 0.9685, 0.4322], ["Ge", 0.2811, 0.269, 0.4292], ["Ge", 0.9864, 0.4945, 0.4313], ["Ge", 0.2767, 0.761, 0.4327], ["Ge", 0.4672, 0.9933, 0.4336], ["Ge", 0.7863, 0.2669, 0.4417], ["Ge", 0.476, 0.4816, 0.4262], ["Ge", 0.765, 0.7677, 0.431], ["Ge", 0.1267, 0.3758, 0.392], ["Ge", 0.379, 0.1291, 0.3848], ["Ge", 0.1219, 0.8592, 0.3913], ["Ge", 0.3743, 0.625, 0.3854], ["Ge", 0.6347, 0.3684, 0.395], ["Ge", 0.8824, 0.1252, 0.3934], ["Ge", 0.6168, 0.8782, 0.3935], ["Ge", 0.8693, 0.6243, 0.3881], ["Ge", 0.0017, 0.2506, 0.3476], ["Ge", 0.245, 0.9961, 0.3474], ["Ge", 0.9988, 0.7453, 0.3454], ["Ge", 0.245, 0.4997, 0.3456], ["Ge", 0.5091, 0.2534, 0.3459], ["Ge", 0.7477, 0.0034, 0.3493], ["Ge", 0.5026, 0.7529, 0.3459], ["Ge", 0.7453, 0.4963, 0.3469], ["Ge", 0.125, 0.125, 0.3031], ["Ge", 0.375, 0.375, 0.3031], ["Ge", 0.125, 0.625, 0.3031], ["Ge", 0.375, 0.875, 0.3031], ["Ge", 0.625, 0.125, 0.3031], ["Ge", 0.875, 0.375, 0.3031], ["Ge", 0.625, 0.625, 0.3031], ["Ge", 0.875, 0.875, 0.3031], ["Ge", 0.0, 0.0, 0.2598], ["Ge", 0.25, 0.25, 0.2598], ["Ge", 0.0, 0.5, 0.2598], ["Ge", 0.25, 0.75, 0.2598], ["Ge", 0.5, 0.0, 0.2598], ["Ge", 0.75, 0.25, 0.2598], ["Ge", 0.5, 0.5, 0.2598], ["Ge", 0.75, 0.75, 0.2598], ["Ge", 0.125, 0.375, 0.2165], ["Ge", 0.375, 0.125, 0.2165], ["Ge", 0.125, 0.875, 0.2165], ["Ge", 0.375, 0.625, 0.2165], ["Ge", 0.625, 0.375, 0.2165], ["Ge", 0.875, 0.125, 0.2165], ["Ge", 0.625, 0.875, 0.2165], ["Ge", 0.875, 0.625, 0.2165], ["Ge", 0.0, 0.25, 0.1732], ["Ge", 0.25, 0.0, 0.1732], ["Ge", 0.0, 0.75, 0.1732], ["Ge", 0.25, 0.5, 0.1732], ["Ge", 0.5, 0.25, 0.1732], ["Ge", 0.75, 0.0, 0.1732], ["Ge", 0.5, 0.75, 0.1732], ["Ge", 0.75, 0.5, 0.1732], ["Ge", 0.125, 0.125, 0.1299], ["Ge", 0.375, 0.375, 0.1299], ["Ge", 0.125, 0.625, 0.1299], ["Ge", 0.375, 0.875, 0.1299], ["Ge", 0.625, 0.125, 0.1299], ["Ge", 0.875, 0.375, 0.1299], ["Ge", 0.625, 0.625, 0.1299], ["Ge", 0.875, 0.875, 0.1299], ["Ge", 0.0018, 0.9971, 0.0828], ["Ge", 0.2536, 0.2446, 0.085], ["Ge", 0.001, 0.501, 0.0889], ["Ge", 0.2435, 0.7583, 0.0864], ["Ge", 0.4995, 0.0007, 0.0862], ["Ge", 0.7533, 0.2473, 0.0854], ["Ge", 0.4973, 0.4991, 0.0882], ["Ge", 0.7519, 0.7526, 0.0854], ["Ge", 0.1215, 0.3733, 0.0469], ["Ge", 0.3841, 0.1238, 0.038], ["Ge", 0.1278, 0.8763, 0.0342], ["Ge", 0.3679, 0.625, 0.049], ["Ge", 0.6236, 0.3785, 0.0454], ["Ge", 0.8801, 0.1242, 0.0386], ["Ge", 0.625, 0.8796, 0.0422], ["Ge", 0.8866, 0.6295, 0.0444], ["Ge", 0.9786, 0.2872, 0.0001], ["Ge", 0.2857, 0.9819, 0.9908], ["Ge", 0.0312, 0.7114, 0.9941], ["Ge", 0.2442, 0.5, 0.0072], ["Ge", 0.5376, 0.2339, 0.9987], ["Ge", 0.7365, 0.0125, 0.9971], ["Ge", 0.4809, 0.7553, 0.0067], ["Ge", 0.7663, 0.4928, 0.0078], ["O", 0.6988, 0.462, 0.4913], ["Si", 0.0719, 0.2328, 0.5633], ["Hf", 0.1319, 0.5249, 0.783], ["O", 0.1186, 0.7013, 0.7067], ["Hf", 0.492, 0.5082, 0.5762], ["O", 0.7068, 0.937, 0.7599], ["O", 0.4589, 0.3917, 0.626], ["O", 0.7858, 0.084, 0.8133], ["O", 0.3289, 0.7267, 0.7257], ["O", 0.2221, 0.9003, 0.5316], ["O", 0.4123, 0.5482, 0.6849], ["O", 0.1881, 0.4298, 0.6536], ["O", 0.9124, 0.9244, 0.863], ["O", 0.9284, 0.2958, 0.828], ["Hf", 0.9581, 0.3396, 0.8963], ["O", 0.6242, 0.6765, 0.6939], ["O", 0.7373, 0.5658, 0.9625], ["O", 0.9908, 0.5412, 0.606], ["Si", 0.0068, 0.0451, 0.6288], ["O", 0.8975, 0.3801, 0.4578], ["O", 0.1314, 0.6245, 0.5423], ["O", 0.9481, 0.2518, 0.7492], ["Hf", 0.47, 0.2242, 0.5885], ["O", 0.7215, 0.7271, 0.889], ["O", 0.5175, 0.5823, 0.4648], ["O", 0.4663, 0.0474, 0.4836], ["O", 0.0297, 0.3107, 0.9507], ["O", 0.9709, 0.4708, 0.7775], ["Hf", 0.9892, 0.8052, 0.8273], ["O", 0.6509, 0.865, 0.623], ["Hf", 0.16, 0.5142, 0.5935], ["O", 0.7819, 0.4749, 0.5794], ["O", 0.7578, 0.3684, 0.7784], ["O", 0.4797, 0.1328, 0.8943], ["O", 0.9185, 0.0039, 0.7335], ["O", 0.1373, 0.8855, 0.8337], ["O", 0.7213, 0.075, 0.8953], ["Hf", 0.0296, 0.9502, 0.5353], ["Si", 0.1977, 0.7775, 0.7381], ["Hf", 0.0458, 0.1165, 0.733], ["O", 0.7763, 0.3492, 0.9038], ["Hf", 0.313, 0.3083, 0.7513], ["O", 0.1839, 0.9183, 0.745], ["Si", 0.0221, 0.6471, 0.5102], ["O", 0.5289, 0.5178, 0.7628], ["O", 0.624, 0.1444, 0.5778], ["Si", 0.8335, 0.8924, 0.7415], ["O", 0.373, 0.1337, 0.5527], ["O", 0.8738, 0.0068, 0.6393], ["O", 0.505, 0.3559, 0.5513], ["O", 0.1648, 0.3299, 0.582], ["O", 0.1234, 0.4284, 0.8811], ["Hf", 0.2452, 0.9962, 0.7999], ["Hf", 0.8355, 0.4093, 0.5261], ["Si", 0.6369, 0.5884, 0.4915], ["O", 0.2167, 0.7561, 0.8982], ["O", 0.7983, 0.5724, 0.6525], ["O", 0.0582, 0.6002, 0.4638], ["O", 0.1607, 0.7078, 0.7822], ["O", 0.9958, 0.7848, 0.5149], ["O", 0.1356, 0.5897, 0.9782], ["Hf", 0.2591, 0.7397, 0.8377], ["Hf", 0.8087, 0.8455, 0.6403], ["O", 0.3459, 0.3507, 0.8724], ["O", 0.8261, 0.7163, 0.5952], ["O", 0.3753, 0.3818, 0.4486], ["Si", 0.2365, 0.4165, 0.8506], ["Hf", 0.4154, 0.4321, 0.9241], ["O", 0.3115, 0.0624, 0.8567], ["O", 0.3406, 0.4087, 0.9801], ["O", 0.9993, 0.7278, 0.9422], ["O", 0.6447, 0.1306, 0.9759], ["Si", 0.898, 0.3476, 0.7817], ["O", 0.5937, 0.2862, 0.8507], ["O", 0.9766, 0.1647, 0.8889], ["O", 0.2423, 0.1842, 0.4708], ["O", 0.3314, 0.1944, 0.6323], ["O", 0.3242, 0.1479, 0.782], ["O", 0.1964, 0.3606, 0.8065], ["O", 0.5092, 0.6841, 0.9604], ["Si", 0.8529, 0.5751, 0.6058], ["Si", 0.3778, 0.032, 0.9006], ["O", 0.9265, 0.5243, 0.9026], ["O", 0.872, 0.0271, 0.545], ["O", 0.0568, 0.9475, 0.5981], ["Hf", 0.2855, 0.735, 0.5401], ["O", 0.4503, 0.3267, 0.7934], ["O", 0.1278, 0.1196, 0.5408], ["O", 0.7503, 0.2127, 0.4912], ["Si", 0.6756, 0.9987, 0.8034], ["O", 0.1886, 0.231, 0.7144], ["O", 0.4342, 0.7024, 0.8627], ["O", 0.2285, 0.4751, 0.7379], ["O", 0.3037, 0.5681, 0.9202], ["O", 0.6675, 0.8948, 0.8396], ["Hf", 0.7109, 0.0706, 0.5331], ["O", 0.553, 0.0701, 0.8051], ["O", 0.9636, 0.2966, 0.5414], ["O", 0.2919, 0.7044, 0.4823], ["O", 0.5644, 0.7455, 0.7821], ["O", 0.0306, 0.181, 0.6094], ["Hf", 0.0961, 0.6088, 0.9099], ["O", 0.9179, 0.557, 0.5209], ["Hf", 0.2927, 0.06, 0.5092], ["O", 0.6516, 0.9081, 0.5343], ["O", 0.7199, 0.696, 0.4762], ["O", 0.8983, 0.8128, 0.7771], ["Hf", 0.943, 0.1135, 0.8349], ["O", 0.4243, 0.3245, 0.7053], ["Si", 0.6576, 0.5778, 0.6605], ["O", 0.2577, 0.5515, 0.832], ["Hf", 0.766, 0.9079, 0.8962], ["O", 0.0799, 0.0839, 0.6705], ["Hf", 0.6068, 0.7826, 0.5717], ["O", 0.5251, 0.2976, 0.9492], ["O", 0.6163, 0.4491, 0.678], ["Hf", 0.738, 0.5435, 0.904], ["O", 0.3601, 0.8418, 0.981], ["O", 0.3389, 0.9038, 0.4411], ["Hf", 0.6093, 0.4171, 0.8031], ["Hf", 0.5003, 0.6634, 0.7346], ["O", 0.5973, 0.62, 0.5382], ["O", 0.0562, 0.6608, 0.8509], ["Hf", 0.4478, 0.1838, 0.8311], ["O", 0.3459, 0.8562, 0.8062], ["Hf", 0.2364, 0.5857, 0.6818], ["O", 0.588, 0.6096, 0.6178], ["O", 0.8173, 0.8226, 0.6993], ["O", 0.4373, 0.7821, 0.5648], ["O", 0.2929, 0.0493, 0.9411], ["O", 0.664, 0.5551, 0.8378], ["O", 0.5642, 0.4974, 0.9078], ["Hf", 0.1844, 0.2467, 0.6492], ["O", 0.7823, 0.9226, 0.9567], ["O", 0.0524, 0.0071, 0.4768], ["Hf", 0.3845, 0.7387, 0.9213], ["O", 0.3306, 0.5555, 0.565], ["O", 0.8537, 0.8864, 0.4478], ["O", 0.2191, 0.647, 0.6272], ["O", 0.0788, 0.0863, 0.795], ["Si", 0.4761, 0.4214, 0.6745], ["Hf", 0.5955, 0.7225, 0.8388], ["O", 0.8423, 0.3614, 0.9955], ["O", 0.4349, 0.9032, 0.9032], ["Hf", 0.6441, 0.2235, 0.9055]]}, "definitions": "The barrier for holes is the channel's valence edge less the insulator's, and that for electrons is the insulator's conduction edge less the channel's. By our own rule, the glass's valence edge passes over one filled level for every 20 anions, which in oxides usually puts it 0.2 to 0.7 eV under the highest, and with nitrogen can put it further. Its conduction edge passes over up to as many empty levels that are spread over fewer than ten atoms.", "run_times": ["r²SCAN and HSE06 on the channel's crystal in our DFT code (8 atoms): 44 s on 16 vCPUs (Intel Xeon).", "melt, quench and vibrations of the glass with PET-MAD, 6 runs (102 atoms): 1,969 to 2,621 s each on 4 vCPUs (AMD EPYC).", "r²SCAN relaxation of the glass in our DFT code, 6 runs (102 atoms): 174 to 953 s each on 16 vCPUs (AMD EPYC, Intel Xeon).", "levels of the glass in our DFT code, once with HSE06 and twice with dielectric-dependent PBE0, 6 runs (102 atoms): 341 to 704 s each on 16 vCPUs (AMD EPYC, Intel Xeon).", "melt and quench of the insulator on the channel with PET-MAD, 10 runs (233 atoms): 659 to 1,211 s each on 16 vCPUs (AMD EPYC, Intel Xeon).", "r²SCAN relaxation of the stack in our DFT code, 10 runs (233 atoms): 395 to 790 s each on 16 vCPUs (Intel Xeon)."]}